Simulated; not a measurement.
{"material": "amorphous Si₂Y₂O₇ on 4H-SiC", "family": "amorphous insulators on GaN and silicon carbide", "design": {"channel": "4H-SiC", "host": "Y", "guest": "Si", "share": 0.5, "nitrogen": 0}, "what": "one cell of amorphous Si₂Y₂O₇", "formula": "Y20O70Si20", "method": "Quenched from the melt with the learned potential PET-MAD, which also gave the vibrations, and relaxed with its cell in r²SCAN (our DFT code). The gap with vibrations is from one snapshot, so its difference from the gap at rest is noisy. A gap is at Γ. It passes over one filled level for every 20 anions, and up to as many empty ones that are spread over fewer than ten atoms. The optical permittivity is from r²SCAN in VASP.", "check_against_measurements": {"summary": "Barriers for holes were compared with 18 photoemission values from three groups, mostly of simple oxides on GaN. A change of insulator within one group's values was 0.63 eV off, against 1.03 eV for predicting no change, but among the metal oxides alone it was hardly better than predicting no change. Barriers for electrons failed the same check (1.6 eV off, no better than no change), and oxynitrides, the interface's own dipole and the other properties are unchecked.", "properties": {"barrier for holes": {"bar": "missed, with an error in a change of 0.63 eV, where 0.5 was allowed and predicting no change gives 1.03", "least_change_taken_as_resolved": "0.65 eV"}}, "failed": {"barrier for electrons": "an error in a change of 1.63 eV, against a bar of 0.50 and 1.60 for predicting no change"}}, "known_limit": "Against 12 measured cases on GaN and SiC, ten of this method's conduction edges were within about 0.8 eV, as often high as low. MgO's was about 3 eV too low, and that of an oxide of Al and Ti 1.5 eV too high. So a change in the barrier for electrons between insulators was no better than predicting none.", "caveats": ["By our own rule, a cell is partly crystallised if its cations' strongest Bragg peak is over half a perfect crystal's. Glassy ones have 0.15 to 0.4 of it, and some lie between.", "The hybrid's gaps of these glasses can miss those of real films by about 2 eV either way. Silica's is 9.9 eV against a measured 8.9 (Afanas'ev and Stesmans, 2000), and MgO's barriers on GaN are 2.3 eV for holes and 0.1 for electrons, against a measured 1.2 and 2.8 (Supardan and colleagues, 2019)."], "quench_ps": 13.8, "partly_crystallised": false, "density_g_cm3": 3.61, "optical_permittivity_zz": 2.842, "gap_ev": {"r2scan": 4.703, "hse06": 5.787, "dielectric_dependent_pbe0": 7.483, "dielectric_dependent_pbe0_with_vibrations": 7.304}, "cations": {"Si": {"anions_around": 4.0, "median_bond_angstrom": 1.627}, "Y": {"anions_around": 6.3, "median_bond_angstrom": 2.3}}, "largest_force_left_ev_angstrom": 0.042, "structure_from_learned_potential": {"lattice_angstrom": [[11.65, 0.0, 0.0], [0.0, 11.65, 0.0], [0.0, 0.0, 11.65]], "sites_fractional": [["O", 0.625, 0.0887, 0.3974], ["O", 0.3977, 0.3881, 0.0029], ["O", 0.2313, 0.0409, 0.2212], ["O", 0.3815, 0.7901, 0.5183], ["O", 0.5169, 0.7479, 0.6938], ["Si", 0.7629, 0.0134, 0.8153], ["O", 0.0098, 0.5464, 0.1242], ["O", 0.1883, 0.6043, 0.9994], ["O", 0.9067, 0.8841, 0.5872], ["Y", 0.955, 0.3349, 0.1213], ["O", 0.0739, 0.038, 0.6119], ["Si", 0.8967, 0.6156, 0.0797], ["O", 0.426, 0.174, 0.2334], ["O", 0.4239, 0.7867, 0.2896], ["Si", 0.6862, 0.5108, 0.0214], ["O", 0.0199, 0.896, 0.3923], ["Si", 0.1899, 0.1912, 0.9609], ["Y", 0.7742, 0.7143, 0.8505], ["Si", 0.363, 0.8554, 0.3952], ["Y", 0.1885, 0.1774, 0.6918], ["Si", 0.9403, 0.5903, 0.6164], ["O", 0.5969, 0.4703, 0.5282], ["O", 0.4601, 0.5626, 0.8515], ["Si", 0.987, 0.9554, 0.6806], ["O", 0.6878, 0.0391, 0.7047], ["O", 0.3367, 0.3573, 0.3197], ["O", 0.4773, 0.9413, 0.8646], ["O", 0.0691, 0.2604, 0.435], ["O", 0.0815, 0.4781, 0.8333], ["O", 0.9447, 0.1908, 0.2632], ["O", 0.6871, 0.0581, 0.1225], ["Si", 0.7013, 0.1652, 0.0308], ["O", 0.6674, 0.5832, 0.747], ["O", 0.1865, 0.3763, 0.6615], ["O", 0.4371, 0.7604, 0.0396], ["O", 0.0545, 0.6527, 0.5708], ["Y", 0.7318, 0.128, 0.5533], ["Y", 0.2892, 0.8383, 0.1375], ["Y", 0.7394, 0.4345, 0.3916], ["O", 0.4181, 0.9813, 0.1159], ["Y", 0.3976, 0.7437, 0.8488], ["O", 0.9164, 0.3999, 0.3051], ["O", 0.9466, 0.6487, 0.3525], ["O", 0.8306, 0.2643, 0.4501], ["O", 0.6028, 0.8248, 0.5088], ["Y", 0.2248, 0.3643, 0.4811], ["O", 0.0883, 0.2427, 0.0341], ["Si", 0.0588, 0.3904, 0.7259], ["Y", 0.6518, 0.6446, 0.5646], ["O", 0.9119, 0.6577, 0.7383], ["O", 0.7915, 0.2514, 0.0907], ["O", 0.2283, 0.8671, 0.375], ["O", 0.6688, 0.646, 0.9902], ["Y", 0.2748, 0.4792, 0.8834], ["Si", 0.3446, 0.0919, 0.1583], ["O", 0.6367, 0.3142, 0.2976], ["Y", 0.541, 0.6672, 0.1727], ["Y", 0.4488, 0.2546, 0.8943], ["Si", 0.4122, 0.9995, 0.7583], ["O", 0.5299, 0.3871, 0.734], ["O", 0.8255, 0.4956, 0.045], ["O", 0.1663, 0.7008, 0.2037], ["Y", 0.6064, 0.9112, 0.3411], ["Y", 0.4851, 0.353, 0.173], ["O", 0.7431, 0.1177, 0.9075], ["Y", 0.1421, 0.0507, 0.3974], ["O", 0.4286, 0.9779, 0.3982], ["O", 0.897, 0.0126, 0.7709], ["O", 0.4012, 0.3466, 0.5456], ["Y", 0.0806, 0.6729, 0.8391], ["Si", 0.8945, 0.9071, 0.4453], ["O", 0.8223, 0.5871, 0.5423], ["O", 0.6447, 0.4334, 0.9131], ["Si", 0.5753, 0.5007, 0.8098], ["O", 0.6306, 0.8295, 0.1804], ["O", 0.5741, 0.221, 0.0236], ["O", 0.2049, 0.8541, 0.9576], ["Si", 0.8235, 0.6918, 0.3158], ["Si", 0.1778, 0.9362, 0.8514], ["Y", 0.4472, 0.1717, 0.428], ["Si", 0.9487, 0.2799, 0.3725], ["Si", 0.1453, 0.587, 0.1283], ["Si", 0.4911, 0.837, 0.5922], ["O", 0.9245, 0.6909, 0.9681], ["O", 0.9682, 0.4538, 0.6393], ["O", 0.3065, 0.1551, 0.0347], ["O", 0.2459, 0.2764, 0.8652], ["Si", 0.528, 0.3657, 0.5912], ["O", 0.1566, 0.073, 0.8804], ["O", 0.2543, 0.6507, 0.7919], ["Y", 0.7497, 0.1631, 0.2742], ["O", 0.4671, 0.9669, 0.6347], ["O", 0.264, 0.1587, 0.4991], ["O", 0.7297, 0.8941, 0.8825], ["O", 0.2853, 0.9313, 0.7599], ["Si", 0.2992, 0.4879, 0.2858], ["O", 0.3853, 0.1337, 0.7585], ["O", 0.8026, 0.8201, 0.3767], ["O", 0.0274, 0.2589, 0.7486], ["O", 0.7035, 0.6228, 0.3475], ["Y", 0.5765, 0.9187, 0.0306], ["O", 0.8287, 0.6896, 0.1741], ["O", 0.2328, 0.5433, 0.3955], ["Y", 0.1113, 0.7077, 0.4023], ["O", 0.6166, 0.4888, 0.136], ["O", 0.2021, 0.4731, 0.1838], ["O", 0.4142, 0.5409, 0.2324], ["O", 0.8359, 0.0299, 0.4257], ["O", 0.0689, 0.8796, 0.7759], ["O", 0.5899, 0.246, 0.562]]}, "structure_after_r2scan": {"lattice_angstrom": [[11.703, -0.254, 0.128], [-0.254, 11.735, -0.486], [0.128, -0.486, 11.615]], "sites_fractional": [["O", 0.6375, 0.0949, 0.3953], ["O", 0.3993, 0.4009, 0.0097], ["O", 0.2292, 0.0344, 0.2287], ["O", 0.3924, 0.7706, 0.4889], ["O", 0.5051, 0.7337, 0.6737], ["Si", 0.7571, 0.0099, 0.8066], ["O", 0.0035, 0.5448, 0.1146], ["O", 0.1905, 0.6286, 0.0105], ["O", 0.9085, 0.8735, 0.5983], ["Y", 0.9539, 0.3351, 0.1171], ["O", 0.074, 0.0369, 0.6223], ["Si", 0.8934, 0.6139, 0.078], ["O", 0.4255, 0.1723, 0.2492], ["O", 0.3801, 0.7764, 0.2599], ["Si", 0.678, 0.5153, 0.017], ["O", 0.0205, 0.8912, 0.402], ["Si", 0.1987, 0.198, 0.9706], ["Y", 0.7812, 0.7201, 0.8622], ["Si", 0.3648, 0.8489, 0.3829], ["Y", 0.1948, 0.1802, 0.6969], ["Si", 0.9487, 0.5847, 0.626], ["O", 0.6121, 0.4659, 0.5311], ["O", 0.4571, 0.5734, 0.8596], ["Si", 0.9866, 0.956, 0.691], ["O", 0.7004, 0.0253, 0.686], ["O", 0.3084, 0.3583, 0.2954], ["O", 0.4802, 0.94, 0.8581], ["O", 0.0743, 0.2409, 0.4195], ["O", 0.0873, 0.4794, 0.8419], ["O", 0.9309, 0.1835, 0.2446], ["O", 0.6723, 0.0687, 0.1064], ["Si", 0.6893, 0.1729, 0.0206], ["O", 0.6636, 0.597, 0.7502], ["O", 0.1986, 0.3746, 0.6625], ["O", 0.429, 0.7658, 0.0246], ["O", 0.0574, 0.6577, 0.5817], ["Y", 0.7393, 0.139, 0.5558], ["Y", 0.2733, 0.8381, 0.1225], ["Y", 0.7655, 0.4351, 0.4047], ["O", 0.4027, 0.9862, 0.1024], ["Y", 0.3962, 0.7462, 0.8345], ["O", 0.9391, 0.3916, 0.3087], ["O", 0.9525, 0.6363, 0.3589], ["O", 0.839, 0.2597, 0.4437], ["O", 0.6106, 0.8153, 0.5056], ["Y", 0.2321, 0.3553, 0.4735], ["O", 0.0913, 0.2517, 0.0353], ["Si", 0.0696, 0.3921, 0.726], ["Y", 0.6626, 0.6457, 0.5649], ["O", 0.9177, 0.6502, 0.753], ["O", 0.7873, 0.2571, 0.0798], ["O", 0.2339, 0.8798, 0.4067], ["O", 0.6669, 0.6492, 0.9923], ["Y", 0.2754, 0.4867, 0.8973], ["Si", 0.3387, 0.0949, 0.165], ["O", 0.6457, 0.3276, 0.2962], ["Y", 0.5142, 0.671, 0.154], ["Y", 0.4619, 0.2771, 0.8885], ["Si", 0.4156, 0.9963, 0.7579], ["O", 0.5132, 0.4028, 0.7233], ["O", 0.8159, 0.4985, 0.0311], ["O", 0.144, 0.7164, 0.2155], ["Y", 0.6452, 0.911, 0.3546], ["Y", 0.4813, 0.3581, 0.1833], ["O", 0.7219, 0.1225, 0.8914], ["Y", 0.1434, 0.0432, 0.4071], ["O", 0.455, 0.9576, 0.3891], ["O", 0.8969, 0.0149, 0.7841], ["O", 0.4152, 0.3421, 0.5134], ["Y", 0.0864, 0.6777, 0.8485], ["Si", 0.8972, 0.8982, 0.4607], ["O", 0.8309, 0.5713, 0.5548], ["O", 0.6309, 0.4387, 0.9007], ["Si", 0.5684, 0.514, 0.8064], ["O", 0.6127, 0.8334, 0.186], ["O", 0.5676, 0.2343, 0.0247], ["O", 0.192, 0.8539, 0.9479], ["Si", 0.8326, 0.6769, 0.3245], ["Si", 0.1764, 0.9398, 0.8503], ["Y", 0.4551, 0.1497, 0.4359], ["Si", 0.9564, 0.2673, 0.3609], ["Si", 0.1345, 0.6006, 0.1333], ["Si", 0.4903, 0.8225, 0.5777], ["O", 0.9268, 0.6975, 0.98], ["O", 0.9857, 0.4524, 0.6397], ["O", 0.301, 0.1693, 0.0567], ["O", 0.2556, 0.2776, 0.8731], ["Si", 0.5314, 0.3663, 0.582], ["O", 0.163, 0.076, 0.8876], ["O", 0.2538, 0.6415, 0.7926], ["Y", 0.738, 0.1769, 0.2619], ["O", 0.4629, 0.9515, 0.6296], ["O", 0.2684, 0.1562, 0.5075], ["O", 0.7223, 0.8952, 0.8741], ["O", 0.2858, 0.9294, 0.7607], ["Si", 0.2866, 0.4916, 0.2816], ["O", 0.3978, 0.1307, 0.7637], ["O", 0.81, 0.8048, 0.3885], ["O", 0.0333, 0.2617, 0.7435], ["O", 0.7174, 0.6065, 0.3636], ["Y", 0.5633, 0.9198, 0.0327], ["O", 0.8298, 0.682, 0.1846], ["O", 0.2229, 0.5418, 0.3991], ["Y", 0.1163, 0.7094, 0.4159], ["O", 0.6058, 0.4972, 0.1307], ["O", 0.1963, 0.4922, 0.1751], ["O", 0.4111, 0.5405, 0.2435], ["O", 0.8295, 0.011, 0.4446], ["O", 0.0653, 0.8831, 0.7767], ["O", 0.5891, 0.2435, 0.5732]]}, "run_times": ["r²SCAN and HSE06 on the channel's crystal in our DFT code (8 atoms): 8 s on 16 vCPUs (Intel Xeon).", "melt, quench and vibrations of the glass with PET-MAD, 6 runs (110 atoms): 1,613 to 2,934 s each on 4 vCPUs (AMD EPYC).", "r²SCAN relaxation of the glass in our DFT code, 6 runs (110 atoms): 93 to 789 s each on 16 vCPUs (AMD EPYC, Intel Xeon).", "levels of the glass in our DFT code, once with HSE06 and twice with dielectric-dependent PBE0, 6 runs (110 atoms): 239 to 396 s each on 16 vCPUs (AMD EPYC, Intel Xeon).", "melt and quench of the insulator on the channel with PET-MAD, 10 runs (279 atoms): 650 to 1,751 s each on 16 vCPUs (AMD EPYC, Intel Xeon).", "r²SCAN relaxation of the stack in our DFT code, 10 runs (375 atoms): 175 to 555 s each on 16 vCPUs (AMD EPYC, Intel Xeon)."]}